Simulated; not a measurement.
{"material": "amorphous SiO₂/largely crystalline HfO₂ with an oxide layer of 50% Al and 50% W", "family": "dipole layers between amorphous silica and largely crystalline hafnia", "design": {"dopant": "Al", "codopant": "W", "share": 50}, "added_cations_1e14_per_cm2": {"Al": 3.63, "W": 3.63}, "method": "Learned potentials made this structure. NEP89 quenched the two films, and PET-MAD relaxed them, and then, with every mass set to 25 u, melted the middle of the stack at 5000 K, held it at 3200 K for 4.5 ps, cooled it to 1400 K in 9 ps and then to 100 K, and relaxed it. r²SCAN at 500 eV (PAW, Γ point, dipole correction) then relaxed it for up to 12 steps, towards 0.12 eV/Å. Atoms tagged 0 stayed where the potentials put them, and those tagged 2 moved as one body. The undoped stacks' and crystalline oxides' values were calculated beforehand in the DFT code, with the same PAW files. A threshold shift is the vacuum step of a blank, which is the same stack with a layer of HfO₂, less this stack's.", "check_against_measurements": "This method missed its check: for six elements, differences between mean shifts were 0.32 V off, where 0.25 was allowed and predicting no change gives 0.44. That supports a large change's direction, and not its size. The other quantities are unchecked. Measured with Al alone, in other stacks: +40 mV for each 10¹⁴/cm² (Suarez-Segovia et al., IEEE Electron Device Letters), and +0.12 V for 0.56 nm of its oxide (Zheng et al., IEEE Transactions on Electron Devices, 2022). No measured shift was compared for W.", "limits": "There is no silicon channel, gate metal or fixed charge, and the layer was put at the interface by hand. The potentials have no explicit long-range electrostatics. PET-MAD's energies favour large dipoles more than r²SCAN's do, so it probably exaggerates differences between layers. The slab's free faces can set its gap. The melt's height is fixed by an assumed volume for each oxide, which the added thickness mostly repeats.", "note": "This is one small glass. Its step scatters from glass to glass by 0.6 to 1.2 V, depending on the layer, so only the mean of many is a prediction. A state's shares are as the DFT code divides it among the atoms, and another division would give other shares.", "zero_of_the_shifts": "The blank only adds HfO₂ to HfO₂, which should shift nothing, yet its vacuum step lies 0.26 ± 0.05 V from that of the stack with no layer, for an unknown cause. So the zero of these shifts is unsure by about that much, and those from the blank were mostly more negative than the measured ones.", "threshold_shift_of_all_cells_V": {"mean": 0.095, "standard_error": 0.073, "cells": 124, "mean_from_the_stack_with_no_layer": 0.362}, "r2SCAN": {"vacuum_step_hafnia_less_silica_eV": -2.545, "slab_gap_eV": 2.215, "highest_filled_state_shares": {"O": 0.96, "Si": 0.04, "Hf": 0.0, "Al": 0.0, "W": 0.0}, "lowest_empty_state_shares": {"O": 0.38, "Si": 0.01, "Hf": 0.03, "Al": 0.0, "W": 0.58}, "threshold_shift_V": 0.684, "largest_force_left_eV_per_angstrom": 0.26, "dopants": {"Al": {"effective_coordination_number": 4.14, "oxygen_bond_angstrom": 1.786, "share_of_its_oxygens_on_Si": 0.31, "share_of_its_oxygens_on_Hf": 0.38}, "W": {"effective_coordination_number": 4.03, "oxygen_bond_angstrom": 1.788, "share_of_its_oxygens_on_Si": 0.06, "share_of_its_oxygens_on_Hf": 0.44}}, "Si_O_Si_bridges": 42, "oxygens_on_one_Si": 12, "O_O_bonds": 0}, "structure_from_the_learned_potentials": {"cell_angstrom": [10.5, 10.5, 29.0], "elements": "O O O O Si O Si O O O O O Si O O Si Si Si O Si Si O O O Si O Si O O Si O O O Si O O O O O Si Si O O Si O O O O O Si Si O O O O O O Si Si O Si O O O Si Si O O Si O O Si O Hf Hf O O O O O O O O O O O O Hf O O Hf Hf O O O Hf Hf O O Hf O Hf Hf O Hf Hf Hf Hf O O Hf O Hf O O O O O O O O O O Hf O O O O Hf Hf Hf Hf O O O O Hf O Hf O O Hf O O Al O O O O W O O O W O O O W O O Al O Al O O W O O Al O", "tags": "01001111001000010100011011110001001000001110110010001011111100011010110121211222221112211222122211121112112111222212111121112122211212222221211111111111111111111111111111", "positions_angstrom": [[7.958, 3.794, 7.369], [6.178, 8.842, 9.832], [5.118, 6.359, 5.069], [9.864, 5.05, 5.818], [2.89, 9.678, 9.328], [0.85, 2.875, 9.503], [3.802, 4.771, 10.193], [7.27, 9.945, 11.959], [9.252, 0.925, 7.521], [0.346, 1.408, 5.388], [4.471, 3.669, 11.199], [6.62, 9.999, 7.383], [1.799, 3.466, 8.332], [5.679, 4.941, 7.158], [5.818, 0.955, 5.21], [9.896, 6.189, 11.783], [1.825, 1.175, 6.065], [6.1, 8.904, 11.482], [1.164, 7.209, 6.276], [4.845, 2.131, 5.761], [5.746, 4.946, 5.525], [6.398, 3.416, 9.4], [6.436, 2.002, 11.6], [1.703, 10.051, 6.071], [1.032, 1.382, 10.178], [1.467, 8.065, 16.277], [6.476, 6.173, 10.6], [6.843, 4.784, 11.447], [5.318, 7.782, 7.399], [0.31, 5.913, 6.85], [3.46, 8.271, 5.724], [2.539, 5.466, 10.914], [8.858, 8.914, 8.55], [5.643, 9.071, 8.332], [4.795, 9.367, 12.273], [2.117, 8.838, 8.15], [7.311, 4.863, 5.061], [4.976, 3.59, 5.009], [1.847, 2.175, 7.353], [2.095, 8.552, 6.551], [8.969, 7.325, 9.061], [0.783, 6.645, 12.506], [7.884, 0.704, 9.776], [9.296, 1.217, 5.891], [8.731, 6.44, 12.866], [3.247, 3.972, 8.899], [4.357, 10.012, 8.65], [9.771, 6.56, 7.876], [7.538, 6.55, 9.397], [6.4, 3.652, 7.842], [5.002, 7.804, 5.799], [8.697, 2.614, 5.315], [9.762, 7.126, 10.467], [8.28, 0.032, 5.342], [10.382, 0.3, 9.774], [8.84, 1.591, 12.192], [4.993, 5.872, 9.931], [9.062, 0.034, 8.865], [7.632, 0.91, 11.369], [2.715, 8.841, 10.69], [6.719, 10.214, 5.746], [3.318, 1.574, 5.487], [5.481, 2.404, 7.271], [1.034, 1.764, 11.746], [8.524, 5.679, 17.126], [8.514, 4.124, 5.873], [2.385, 0.692, 9.65], [6.064, 8.851, 5.121], [6.056, 3.42, 10.968], [6.401, 7.32, 11.744], [1.253, 4.799, 7.583], [2.25, 5.999, 12.409], [6.377, 2.418, 22.167], [8.832, 9.415, 19.844], [7.842, 2.416, 23.56], [5.259, 10.014, 18.225], [10.301, 4.08, 20.194], [1.124, 5.919, 22.17], [1.124, 9.423, 22.167], [1.127, 2.422, 22.177], [9.1, 9.432, 21.97], [3.888, 7.672, 23.926], [7.669, 0.55, 20.049], [7.724, 7.801, 19.989], [10.006, 4.575, 11.548], [6.694, 4.164, 23.989], [3.851, 9.433, 21.971], [8.875, 2.35, 19.817], [8.005, 9.756, 17.769], [3.886, 4.17, 23.937], [5.264, 7.667, 22.461], [7.846, 5.915, 23.559], [0.952, 4.058, 16.476], [1.449, 7.671, 23.979], [9.102, 2.419, 21.978], [5.258, 0.669, 22.459], [1.109, 4.123, 18.676], [2.042, 5.932, 18.378], [10.368, 9.414, 18.481], [0.008, 0.672, 22.462], [4.73, 7.699, 16.508], [8.678, 6.125, 19.942], [3.827, 9.402, 19.826], [6.699, 7.666, 23.985], [3.599, 6.009, 19.903], [1.101, 0.599, 18.629], [7.846, 9.42, 23.556], [3.562, 2.368, 19.901], [10.276, 0.77, 20.264], [2.548, 4.182, 20.116], [2.596, 5.919, 23.556], [6.374, 9.418, 22.171], [2.595, 2.42, 23.564], [9.134, 4.17, 23.933], [5.071, 4.288, 20.33], [1.442, 0.669, 23.988], [2.041, 9.445, 13.717], [2.511, 0.601, 20.104], [2.45, 7.733, 20.091], [9.35, 9.042, 15.312], [9.133, 0.668, 23.934], [7.341, 2.265, 18.436], [7.795, 4.176, 20.095], [1.104, 7.775, 18.593], [6.691, 0.669, 23.985], [2.41, 9.424, 18.269], [3.884, 0.672, 23.933], [1.446, 4.173, 23.991], [0.011, 7.672, 22.457], [6.302, 3.995, 18.767], [10.175, 2.921, 12.585], [0.01, 4.168, 22.465], [10.284, 7.538, 20.265], [9.101, 5.921, 21.973], [9.138, 7.673, 23.926], [3.854, 5.916, 21.973], [2.595, 9.423, 23.554], [3.851, 2.424, 21.979], [5.258, 4.165, 22.464], [2.983, 5.48, 15.593], [6.375, 5.914, 22.174], [9.745, 2.783, 16.045], [4.898, 7.622, 20.249], [5.011, 0.678, 20.393], [5.061, 9.447, 16.594], [8.541, 1.241, 15.65], [6.432, 9.627, 15.499], [5.84, 5.28, 15.367], [0.746, 2.596, 14.436], [4.56, 5.942, 16.309], [4.648, 5.259, 17.987], [2.147, 2.408, 18.374], [3.61, 10.038, 15.828], [2.095, 3.79, 14.99], [10.131, 2.274, 18.093], [9.794, 6.115, 18.102], [3.292, 7.068, 12.944], [8.131, 10.011, 16.025], [0.975, 0.441, 16.291], [3.408, 2.779, 15.329], [8.468, 5.524, 14.251], [8.554, 4.083, 16.879], [3.187, 8.738, 12.359], [4.981, 2.369, 18.505], [9.118, 3.907, 14.288], [1.909, 9.598, 15.512], [2.176, 4.581, 13.319], [8.414, 6.408, 15.718], [6.165, 0.932, 19.008], [7.268, 5.823, 18.161]]}, "structure_after_r2SCAN": {"cell_angstrom": [10.5, 10.5, 29.0], "elements": "O O O O Si O Si O O O O O Si O O Si Si Si O Si Si O O O Si O Si O O Si O O O Si O O O O O Si Si O O Si O O O O O Si Si O O O O O O Si Si O Si O O O Si Si O O Si O O Si O Hf Hf O O O O O O O O O O O O Hf O O Hf Hf O O O Hf Hf O O Hf O Hf Hf O Hf Hf Hf Hf O O Hf O Hf O O O O O O O O O O Hf O O O O Hf Hf Hf Hf O O O O Hf O Hf O O Hf O O Al O O O O W O O O W O O O W O O Al O Al O O W O O Al O", "tags": "01001111001000010100011011110001001000001110110010001011111100011010110121211222221112211222122211121112112111222212111121112122211212222221211111111111111111111111111111", "positions_angstrom": [[7.958, 3.794, 7.369], [6.265, 8.843, 9.791], [5.118, 6.359, 5.069], [9.864, 5.05, 5.818], [2.897, 9.694, 9.297], [0.858, 2.868, 9.508], [3.865, 4.81, 10.126], [7.475, 9.956, 11.893], [9.252, 0.925, 7.521], [0.346, 1.408, 5.388], [4.481, 3.708, 11.174], [6.62, 9.999, 7.383], [1.799, 3.466, 8.332], [5.679, 4.941, 7.158], [5.818, 0.955, 5.21], [10.044, 6.212, 11.758], [1.825, 1.175, 6.065], [6.285, 8.93, 11.425], [1.164, 7.209, 6.276], [4.845, 2.131, 5.761], [5.746, 4.946, 5.525], [6.409, 3.432, 9.402], [6.441, 1.988, 11.584], [1.703, 10.051, 6.071], [1.052, 1.364, 10.156], [2.401, 8.07, 16.14], [6.556, 6.163, 10.623], [6.87, 4.767, 11.469], [5.318, 7.782, 7.399], [0.31, 5.913, 6.85], [3.46, 8.271, 5.724], [2.628, 5.61, 10.785], [8.858, 8.914, 8.55], [5.643, 9.071, 8.332], [5.0, 9.481, 12.173], [2.117, 8.838, 8.15], [7.311, 4.863, 5.061], [4.976, 3.59, 5.009], [1.847, 2.175, 7.353], [2.095, 8.552, 6.551], [9.026, 7.338, 9.076], [0.929, 6.68, 12.49], [7.911, 0.764, 9.736], [9.296, 1.217, 5.891], [8.861, 6.373, 12.824], [3.262, 3.974, 8.878], [4.357, 10.012, 8.65], [9.771, 6.56, 7.876], [7.631, 6.533, 9.444], [6.4, 3.652, 7.842], [5.002, 7.804, 5.799], [8.697, 2.614, 5.315], [9.882, 7.162, 10.453], [8.28, 0.032, 5.342], [10.399, 0.283, 9.769], [8.886, 1.732, 12.116], [5.086, 5.89, 9.915], [9.074, 0.034, 8.854], [7.697, 0.967, 11.33], [2.769, 8.88, 10.668], [6.719, 10.214, 5.746], [3.318, 1.574, 5.487], [5.481, 2.404, 7.271], [1.112, 1.714, 11.731], [9.466, 5.878, 16.994], [8.514, 4.124, 5.873], [2.401, 0.709, 9.594], [6.064, 8.851, 5.121], [6.068, 3.42, 10.967], [6.518, 7.346, 11.742], [1.253, 4.799, 7.583], [2.427, 6.159, 12.283], [7.544, 2.465, 21.91], [9.948, 9.446, 19.617], [9.008, 2.462, 23.303], [6.315, 10.042, 17.903], [11.428, 4.169, 19.974], [2.291, 5.965, 21.914], [2.291, 9.469, 21.91], [2.294, 2.468, 21.92], [10.266, 9.478, 21.712], [5.055, 7.719, 23.669], [8.78, 0.572, 19.785], [8.856, 7.861, 19.927], [10.215, 4.601, 11.497], [7.861, 4.21, 23.732], [5.018, 9.479, 21.714], [9.964, 2.369, 19.598], [9.092, 9.607, 17.545], [5.053, 4.217, 23.68], [6.431, 7.713, 22.204], [9.013, 5.962, 23.302], [1.791, 4.109, 16.282], [2.616, 7.718, 23.722], [10.269, 2.466, 21.721], [6.425, 0.715, 22.202], [2.21, 4.18, 18.451], [3.165, 5.965, 18.119], [11.492, 9.468, 18.285], [1.175, 0.718, 22.205], [5.635, 7.637, 16.231], [9.778, 6.175, 19.745], [4.95, 9.445, 19.551], [7.866, 7.713, 23.728], [4.746, 6.05, 19.643], [2.213, 0.659, 18.413], [9.013, 9.467, 23.299], [4.701, 2.439, 19.638], [11.402, 0.828, 20.04], [3.678, 4.243, 19.878], [3.763, 5.965, 23.299], [7.54, 9.464, 21.914], [3.762, 2.466, 23.308], [10.301, 4.217, 23.676], [6.218, 4.352, 20.034], [2.609, 0.715, 23.731], [2.528, 9.639, 13.658], [3.662, 0.65, 19.847], [3.593, 7.789, 19.808], [10.417, 9.086, 15.054], [10.3, 0.714, 23.677], [8.465, 2.242, 18.149], [8.913, 4.18, 19.834], [2.211, 7.812, 18.335], [7.858, 0.715, 23.728], [3.521, 9.487, 17.981], [5.051, 0.718, 23.676], [2.612, 4.219, 23.734], [1.178, 7.718, 22.2], [7.486, 4.026, 18.447], [10.312, 2.96, 12.532], [1.177, 4.214, 22.208], [11.421, 7.561, 20.018], [10.268, 5.968, 21.716], [10.305, 7.719, 23.67], [5.02, 5.963, 21.716], [3.762, 9.47, 23.298], [5.018, 2.47, 21.722], [6.425, 4.211, 22.207], [4.032, 5.283, 15.317], [7.542, 5.961, 21.917], [10.456, 2.888, 15.97], [6.032, 7.666, 19.982], [6.157, 0.709, 20.123], [6.024, 9.402, 16.292], [9.467, 1.212, 15.559], [7.451, 9.523, 15.265], [6.917, 5.312, 14.945], [1.242, 2.668, 14.276], [5.57, 5.882, 15.947], [5.766, 5.198, 17.592], [3.241, 2.475, 18.147], [4.598, 9.96, 15.451], [2.712, 3.746, 14.686], [11.171, 2.378, 17.904], [10.826, 6.214, 17.863], [3.478, 7.202, 12.831], [9.141, 9.935, 15.809], [2.01, 0.525, 16.215], [4.001, 2.642, 14.746], [8.692, 5.507, 14.271], [9.315, 4.247, 16.873], [3.413, 8.855, 12.253], [6.107, 2.412, 18.238], [9.537, 3.922, 14.302], [2.827, 9.637, 15.414], [2.6, 4.748, 13.185], [9.251, 6.53, 15.579], [7.26, 0.952, 18.717], [8.286, 6.044, 18.116]]}, "run_times": ["melt and quench of 2 cells with the learned potential PET-MAD, 64 runs (170 atoms): 2,884 to 5,459 s each on 4 vCPUs (AMD EPYC).", "r²SCAN relaxation, 127 runs (170 atoms): 126 to 1,342 s each on 16 vCPUs (AMD EPYC, Intel Xeon).", "HSE06 single point, 4 runs (170 atoms): 478 to 1,537 s each on 16 vCPUs (AMD EPYC, Intel Xeon)."]}